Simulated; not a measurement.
{"formula": "TlMgNpBr6", "space_group": "P-31c", "property": "effective masses", "method": {"name": "r²SCAN+rVV10 without spin–orbit coupling or phonons, as the bare bands' conductivity masses, averaged over each edge's carriers at 300 K", "program": "The DFT code and BoltzTraP2 26.3.1"}, "notes": ["A carrier's mass is the harmonic mean over directions.", "The distance to the next band is the least at one k-point, among the states within 0.1 eV of the edge.", "A density-of-states mass is that of one band with both spins which would hold as many carriers.", "The moments are held in their order, which a real crystal may have lost at 300 K. Another order, even of nearly the same energy, can halve or double a heavy mass.", "Values are capped at 50 mₑ. A heavier mass is only rough, and the interpolation's noise can make it far too light.", "In reality an actinide's 5f bands are much changed by spin–orbit coupling and by correlation, which are left out, so the figures for any edge that is made of them are only a rough guide.", "Coordinates of k are in the reciprocal axes of the conventional cell.", "The remaining notes are on the crystal's structure and ground state.", "A partly filled 5f shell has several states in r²SCAN, and a calculation can end in one that is up to 0.1 eV per atom above the lowest, with another gap and another ranking of the magnetic orders.", "The ground state's moments on neptunium are the spins alone, without the orbital moments that spin–orbit coupling brings. The real moments on neptunium, and their order, may be quite different, or they may vanish.", "r²SCAN puts the filled 5f levels of neptunium too high and the empty ones too low, so the real gap may be much wider than r²SCAN's, as it was by 1.5 to 2 eV in our tests of three dioxides.", "With spin–orbit coupling a gap in r²SCAN+rVV10 is usually too narrow, so it needn't be nearer the real one than the gap without.", "r²SCAN+rVV10 can choose the wrong magnetic order, or give one to a crystal that really has none."], "caution": "Some of these results are doubtful; see the notes after them.", "values": {"electron_mass_mₑ": "over 50", "electron_masses_by_direction_mₑ": {"in the ab plane": "over 50", "along c": "over 50"}, "electron_density_of_states_mass_mₑ": 22, "effective_density_of_conduction_states_at_300_K_per_cm3": 2.6e+21, "conduction_bottom_at": "near k = (0.61, −0.28, 0.33)", "distance_to_the_next_conduction_band_of_its_spin_eV": 0.0, "distance_to_the_conduction_bottom_of_the_other_spin_eV": 0.84, "hole_mass_mₑ": 25, "hole_masses_by_direction_mₑ": {"in the ab plane": 18, "along c": "over 50"}, "hole_density_of_states_mass_mₑ": 14, "effective_density_of_valence_states_at_300_K_per_cm3": 1.4e+21, "valence_top_at": "near k = (0.11, 0.06, 0)", "distance_to_the_next_valence_band_of_its_spin_eV": 0.0, "distance_to_the_valence_top_of_the_other_spin_eV": 1.17}, "structure": {"cell": {"a": 7.283, "c": 13.594}, "sites": [["Tl", "2b", 0, 0, 0], ["Mg", "2c", "1/3", "2/3", 0.25], ["Np", "2d", "2/3", "1/3", 0.25], ["Br", "12i", 0.0231, 0.3819, 0.1345]], "relaxed_in": "r²SCAN+rVV10", "starting_structure": "a calculated one from the Alexandria database"}, "ground_state": {"method": "r²SCAN+rVV10", "program": "dft", "energy_above_hull_meV_per_atom": 77, "magnetic_order": "ferromagnetic", "kind_of_order_is_decided_in_this_method": false}, "notes_on_the_results": {"notes": ["Spin–orbit coupling, which is left out, takes much of r²SCAN+rVV10's gap, so the real masses may be far from these, and even several times lighter.", "Electrons, whose edge lies at a point near k = (0.61, −0.28, 0.33): 88 mₑ in the ab plane and 300 along c, with a harmonic mean of 110. Their density-of-states mass, that of one band with both spins which would hold as many carriers as all their valleys do, is 22.3 mₑ. Two bands of one spin meet at the edge, to within 5 meV. The other spin's edge lies about 0.84 eV higher.", "Holes, whose edge lies at a point near k = (0.11, 0.06, 0): 18.4 mₑ in the ab plane and 94 along c, with a harmonic mean of 25.1. Their density-of-states mass, that of one band with both spins which would hold as many carriers as all their valleys do, is 14.4 mₑ. At the edge's own wavevector, the next band of its spin lies 0.01 eV lower. Among the states within 0.1 eV of the edge, that vertical distance falls to zero. The other spin's edge lies about 1.17 eV lower.", "The gap of these bands, 1.95 eV, is well under HSE06's, 3.79, so their edges may be other states than the real ones, or have other shapes.", "The remaining notes are on the crystal's structure and ground state.", "The magnetic order is undecided, since the lowest states are too close to rank with confidence. The spins lie 7.3 Å or more apart and hardly couple, so they would be paramagnetic at all but the lowest temperatures."], "on_the_method": {"known_error": "We have no test on magnets or on bands as narrow as its electrons' and holes', whose masses depend strongly on the functional, and whose real carriers often hop as small polarons."}}, "run_times": {"this_property": ["r²SCAN+rVV10 single point with band energies, 5 runs (18 atoms, 75 k-points, spin-polarised): from 62 s (bands at 17 k-points) to 5.4 min (bands at 320 k-points) on 16 vCPUs (Intel Xeon), summing to 14 min.", "BoltzTraP2, band interpolation and Boltzmann transport (18 atoms, 14 bands, 46 irreducible k-points): 5 s on 4 vCPUs (AMD EPYC).", "Together these used 3.8 vCPU-hours."]}}